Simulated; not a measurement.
{"formula": "NaH3Se2O6", "space_group": "P2_1/c", "property": "dielectric response", "method": {"name": "r²SCAN perturbation theory, at 0 K", "program": "dft", "known_error": "In our tests against measurements, in r²SCAN, electronic permittivities of main-group and closed-shell compounds were typically 4% too high (65 crystals), but no tested crystal was molecular or hydrogen-bonded."}, "notes": ["The indices and the reflectance, at normal incidence, hold well below the gap and above the vibrations, and the polarisability is by Clausius and Mossotti's relation. A single permittivity is a mean over directions, and the single index and the reflectance follow from the mean electronic permittivity. The principal indices are listed lowest first, and the birefringence is their spread.", "Tensors have x along a and y in the plane of a and b, and a Born tensor is that of the atom at its site's listed position, with a row for each direction of the field. An element's sites are numbered in the structure's order.", "The listed frequencies are harmonic, at Γ and transverse, with each degenerate set given once, and a negative one is imaginary. Stability away from Γ wasn't calculated.", "The remaining notes are on the crystal's structure and ground state.", "The gap in r²SCAN is typically 20 to 30% too narrow, by our tests."], "caution": "Some of these results are doubtful; see the notes after them.", "structure": {"cell": {"a": 4.338, "b": 6.266, "c": 11.144, "beta": 109.01}, "sites": [["Na", "2a", 0, 0, 0], ["H", "2c", 0, 0, 0.5], ["H", "4e", 0.1904, 0.0628, 0.8099], ["Se", "4e", 0.3067, 0.6378, 0.8476], ["O", "4e", 0.0264, 0.1835, 0.7946], ["O", "4e", 0.1108, 0.6485, 0.9588], ["O", "4e", 0.4555, 0.6161, 0.361]], "relaxed_in": "r²SCAN", "starting_structure": "a calculated one from the Materials Project"}, "values": {"static_permittivity": null, "electronic_permittivity": 2.8, "ionic_permittivity": null, "refractive_index": 1.67, "principal_refractive_indices": [1.642, 1.678, 1.697], "birefringence": 0.055, "reflectance_below_the_gap": 0.063, "electronic_polarisability_Å3_per_formula_unit": 12.8, "static_permittivity_tensor": null, "electronic_permittivity_tensor": [[2.75, 0, -0.08], [0, 2.82, 0], [-0.08, 0, 2.83]], "born_charges_e": [{"site": "Na", "mean": 1.16, "tensor": [[1.1, -0.05, 0.11], [0.04, 1.12, 0.25], [-0.07, 0.09, 1.24]]}, {"site": "H1", "mean": 1.27, "tensor": [[1.4, -1.4, -0.69], [-0.81, 1.33, 0.63], [-0.93, 1.39, 1.08]]}, {"site": "H2", "mean": 0.78, "tensor": [[0.68, -0.46, 0.12], [-0.79, 1.23, -0.4], [0.36, -0.59, 0.44]]}, {"site": "Se", "mean": 2.52, "tensor": [[2.5, 0.42, -0.2], [0.7, 2.24, 0.09], [-0.28, -0.07, 2.82]]}, {"site": "O1", "mean": -1.36, "tensor": [[-1.15, 0.1, -0.35], [0.52, -1.25, 0.34], [-0.83, 0.08, -1.69]]}, {"site": "O2", "mean": -1.7, "tensor": [[-2.04, -0.44, 0.82], [-0.66, -1.17, 0.58], [1.3, 0.55, -1.89]]}, {"site": "O3", "mean": -1.45, "tensor": [[-1.23, 0.6, -0.1], [0.02, -2.28, -0.09], [-0.05, -0.34, -0.85]]}], "infrared_active_frequencies_cm-1": [-760, -383, 58, 60, 73, 85, 110, 119, 137, 140, 141, 176, 193, 205, 265, 269, 281, 320, 339, 381, 427, 434, 516, 633, 646, 789, 790, 847, 867, 945, 959, 1122, 1131, 1249, 1270, 1431, 1433, 2753, 2836], "permittivity_that_each_adds": null, "other_optical_frequencies_cm-1": [61, 66, 92, 110, 114, 117, 126, 168, 193, 229, 260, 275, 315, 316, 399, 424, 539, 547, 629, 664, 818, 841, 862, 875, 950, 955, 1258, 1269, 2753, 2848], "highest_polar_longitudinal_frequency_cm-1": 2894}, "ground_state": {"method": "r²SCAN", "program": "dft", "energy_above_hull_meV_per_atom": 28, "magnetic_order": "none"}, "notes_on_the_results": {"notes": ["The static permittivity is too unsure to count as a result. A vibration at Γ is imaginary, at 760i cm⁻¹, so in r²SCAN the crystal would distort, unless zero-point motion or heat holds it. The ions' response holds only at a minimum. Moving the atoms along the vibration at 760i cm⁻¹ would lower the space group to Pc. From the electrons and the real vibrations alone, the static permittivity would be 7.52 along b, and from 6.35 to 8.08 in the plane of a and c, with a mean of 7.32. That leaves out a polar vibration that came out imaginary or at zero, so a real crystal's value may be far higher for a field along that vibration's dipole.", "The lowest optical vibration's kinetic energy is 72% H and 21% O, and the highest one's 93% H.", "By site, the lowest vibration's kinetic energy is 71% H1 and 13% O2.", "A proton lies in a short hydrogen bond, which harmonic vibrations describe poorly.", "The structure's symmetry forbids piezoelectricity.", "The remaining notes are on the crystal's structure and ground state.", "The crystal lies 28 meV per atom above another structure of this formula, one from the Materials Project in space group Pc."]}, "run_times": {"this_property": ["r²SCAN DFPT Γ-point phonons, permittivity and Born charges with their ground state (24 atoms, 36 k-points, further k-points of its own for the field's response): 47 s on 16 vCPUs (Intel Xeon)."]}}